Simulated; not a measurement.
{"formula": "Sc2Ru5GaSi2", "space_group": "P4/mbm", "property": "Mössbauer parameters", "of": {"nucleus": "99Ru"}, "method": {"name": "r²SCAN", "program": "dft", "known_error": "In our tests its isomer shifts missed 11 measured ones by 0.06 mm/s on average, of a range of 1.9."}, "notes": ["The parameters are for atoms at rest. Velocities are for the γ ray of 89.4 keV. The coupling is eQVzz, for the excited level's tabulated quadrupole moment Q of +231 mb (Stone, IAEA, INDC(NDS)-0833, 2021). A site's number counts its element's sites in the structure's order.", "The isomer shift is against Ru metal, from the density at the nucleus by a straight line that is fitted to the measured shifts of 11 sites. Four of those are complex ions, which we calculated in salts of our own choice. We haven't compared this nucleus's calculated couplings with measured ones."], "structure": {"cell": {"a": 9.675, "c": 3.159}, "sites": [["Sc", "4g", 0.1715, 0.6715, 0], ["Ru", "2c", 0, 0.5, 0.5], ["Ru", "8j", 0.0692, 0.2038, 0.5], ["Ga", "2a", 0, 0, 0], ["Si", "4g", 0.3703, 0.8703, 0]], "relaxed_in": "r²SCAN", "starting_structure": "a calculated one from the Alexandria database"}, "values": {"sites": {"Ru1": {"isomer_shift_mm_per_s": -0.26, "quadrupole_coupling_mm_per_s": 0.43, "Vzz_1e21_V_per_m2": 5.58, "asymmetry": 0.5, "Vzz_axis": "along c"}, "Ru2": {"isomer_shift_mm_per_s": -0.42, "quadrupole_coupling_mm_per_s": -0.24, "Vzz_1e21_V_per_m2": -3.15, "asymmetry": 0.21, "Vzz_axis": "at right angles to c"}}, "mean_isomer_shift_mm_per_s": -0.39}, "ground_state": {"method": "r²SCAN", "program": "dft", "energy_above_hull_meV_per_atom": 0, "magnetic_order": "none"}, "notes_on_the_results": {"notes": ["At Ru2, a coarser mesh of k-points changes the quadrupole coupling by 0.03 mm/s.", "By Löwdin's projections, Ru1's d orbitals hold 7.60 electrons, and dxy + dx²−y² − (dxz + dyz)/2 − dz² is +0.16, with z along the axis of Vzz; Ru2's d orbitals hold 7.55 electrons, and dxy + dx²−y² − (dxz + dyz)/2 − dz² is −0.18, with z along the axis of Vzz. These counts move charge from anions to cations, so they compare only between sites with like neighbours, and to about 0.03 electron. A positive imbalance makes Vzz more positive, but uneven p orbitals, which aren't counted, often outweigh it."]}, "run_times": {"this_property": ["r²SCAN single point with electric field gradients, 2 runs (20 atoms): 15 s (288 k-points) and 20 s (640 k-points) on 16 vCPUs (Intel Xeon).", "r²SCAN single point (20 atoms, 288 k-points): 16 s on 16 vCPUs (Intel Xeon).", "Together these used 14 vCPU-minutes."]}}